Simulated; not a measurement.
{"formula": "Ca3MoO6", "space_group": "C2/m", "property": "spin–orbit splittings at the band edges", "method": {"name": "r²SCAN with spin–orbit coupling", "program": "dft", "known_error": "In our tests on 11 semiconductors with no atom heavier than tellurium, r²SCAN's split-off energies were typically 5% under the measured ones (in Carrier and Wei, arXiv:cond-mat/0403409), while its gaps are usually too narrow, and its spin splittings have had only one test against measurement (Sakano et al., arXiv:1205.3005)."}, "notes": ["The bands, and so the gap, were made self-consistent with spin–orbit coupling, with no atom moved.", "The crystal has an inversion, which with time reversal keeps every level twofold, so no band's spins are split.", "Coordinates of k are in the reciprocal axes of the conventional cell.", "The remaining notes are on the crystal's structure and ground state.", "The gap in r²SCAN is typically 20 to 30% too narrow, by our tests."], "caution": "The crystal's structure or ground state is in some doubt; see the notes after the results.", "structure": {"cell": {"a": 9.689, "b": 5.7, "c": 5.658, "beta": 123.59}, "sites": [["Ca", "2a", 0, 0, 0], ["Ca", "4i", 0.2466, 0, 0.7164], ["Mo", "2d", 0, 0.5, 0.5], ["O", "4i", 0.2816, 0, 0.1576], ["O", "8j", 0.0704, 0.2651, 0.3455]], "relaxed_in": "r²SCAN", "starting_structure": "a calculated one from the Alexandria database"}, "values": {"r²SCAN_gap_without_the_coupling_eV": 2.71, "r²SCAN_gap_with_the_coupling_eV": 2.71, "valence_top_at": "near k = (0.67, 0.25, 0)", "conduction_bottom_at": "zone-boundary point k = (1, 0, 0)", "valence_spin_splitting_meV": 0, "valence_spin_splitting_coefficient_α_eV_Å": 0, "conduction_spin_splitting_meV": 0, "conduction_spin_splitting_coefficient_α_eV_Å": 0}, "ground_state": {"method": "r²SCAN", "program": "dft", "energy_above_hull_meV_per_atom": 44, "magnetic_order": "none"}, "notes_on_the_results": {"notes": ["Without the coupling, neither edge is a threefold level that lies clear of the other bands, so no split-off energy is given.", "The remaining notes are on the crystal's structure and ground state.", "The crystal lies 44 meV per atom above another structure of this formula, one from Alexandria in space group R-3."]}, "run_times": {"this_property": ["r²SCAN+SOC single point with band energies (10 atoms, 4×4×4 k-mesh, with a search for the band edges over many further k-points): 7 s on 16 vCPUs (AMD EPYC)."]}}